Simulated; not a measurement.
{"formula": "KLiRuBr6", "space_group": "P312", "property": "refractive index and optical absorption", "method": {"name": "r²SCAN+rVV10 by independent particles, moved to HSE06's gap, without excitons, local fields, phonons or spin–orbit coupling", "program": "dft", "known_error": "We have no test on magnets, and in our tests on 54 other crystals with direct gaps over 1.2 eV, it missed the refractive index measured below the gap by 3% on average."}, "notes": ["The onsets share the error of HSE06's gap. In our one test on a magnet of a 4d or 5d metal HSE06's gap was about 2 eV wider than the measured one, and in 44 magnetic insulators of 3d metals it missed by 0.7 eV on average.", "The remaining notes are on the crystal's structure and ground state.", "Without a U, the gap in r²SCAN+rVV10 of a compound with moments on an open d shell can be several times too narrow.", "r²SCAN+rVV10 can choose the wrong magnetic order, or give one to a crystal that really has none."], "caution": "Some of these results are doubtful; see the notes after them.", "structure": {"cell": {"a": 6.706, "c": 7.002}, "sites": [["K", "1a", 0, 0, 0], ["Li", "1d", "1/3", "2/3", 0.5], ["Ru", "1f", "2/3", "1/3", 0.5], ["Br", "6l", 0.3775, 0.0196, 0.707]], "relaxed_in": "r²SCAN+rVV10", "starting_structure": "a calculated one from the Alexandria database"}, "values": {"refractive_index_at_long_wavelengths": 2.1, "electronic_permittivity": 4.42, "refractive_index_at_589_nm": 2.3, "refractive_index_at_589_nm_by_polarisation": {"across c": 2.41, "along c": 2.06}, "birefringence_at_long_wavelengths": 0.067, "birefringence_at_589_nm": 0.472, "abbe_number": null, "onset_of_direct_absorption_at_1_per_μm_eV": 1.58, "onset_above_band_gap_eV": 0.01, "onset_of_direct_absorption_at_10_per_μm_eV": 2.49, "direct_absorption_at_589_nm_per_μm": 0.78, "efficiency_of_an_ideal_solar_cell_0.5_μm_thick_by_direct_absorption_percent": 25.9}, "ground_state": {"method": "r²SCAN+rVV10", "program": "dft", "energy_above_hull_meV_per_atom": 51, "magnetic_order": "antiferromagnetic"}, "notes_on_the_results": {"notes": ["Every transition is moved up by 1.22 eV, which makes the least direct gap 1.58 eV, as in HSE06. That is also its band gap, to within 0.02 eV.", "The transition across r²SCAN+rVV10's least direct gap is forbidden or nearly so: its Kane energy 2|p|²/m is under 0.01 eV. The first transition at that point whose mean Kane energy is 1 eV or more lies 2.95 eV higher.", "Some polarisation reaches 1 per μm at 1.58 eV, and each has done so by 2.11 eV. But they don't all reach it at once until 2.47 eV.", "Up to 9 eV, the mean ε₂, smoothed by 0.1 eV, has 6 peaks, of which the lowest in energy and the most prominent are 1.1 at 1.7 eV, 3.7 at 2.6 eV, 4.4 at 4.6 eV and 4.6 at 6.3 eV.", "Light of 589 nm lies above the direct gap, so the index there is the real part of a complex one, which we haven't tested and which can change fast with the wavelength. The mean index rises by 0.7519 from 656 to 486 nm, for an Abbe number of 1.7, which doesn't count, since the crystal absorbs at or near those wavelengths.", "Sunlight (AM1.5G) offers 26.5 mA/cm² above the band gap of 1.57 eV, of which a film 500 nm thick on a mirror, with no reflection at its front, absorbs 22.2. With only the radiative loss of a perfect absorber with that gap, a film's efficiency would be 25.9%. That is as uncertain as the absorption near the edge.", "The shift exceeds the gap that it corrects, so the strength of the absorption near the edge is uncertain. Where that absorption is strong, the index is uncertain too, even at long wavelengths. In a magnet one shift for all transitions is crude, and those within an ion's own shell, which colour many such crystals, are missing. Its magnetic order, with its orbitals, has less symmetry than the given structure, and so adds to any difference between polarisations. Domains, or warmth, would average that part out.", "The order of its spins splits polarisations that the given structure makes alike, so the spread of the onsets is unsure, and the birefringence may owe something to that order.", "The remaining notes are on the crystal's structure and ground state.", "In its magnetic order, a distortion strains the crystal by up to 1.3% and shifts atoms by up to 0.08 Å, which is averaged out in the structure that is given.", "The ground state leaves out spin–orbit coupling, which is strong on Ru, and can change or remove the moments, and with them the order and any gap."]}, "run_times": {"this_property": ["HSE06 single point with band energies (18 atoms, 18 k-points, bands at 6 k-points, spin-polarised): 37 s on 32 vCPUs (Intel Xeon).", "r²SCAN+rVV10 single point with independent-particle optics (18 atoms, 96 k-points, 176 bands, k·p interpolation between the k-points, spin-polarised): 96 s on 16 vCPUs (Intel Xeon).", "r²SCAN+rVV10 single point with independent-particle optics (18 atoms, 96 k-points, 1 k-point for the optics, 34 empty bands, spin-polarised): 2.3 min on 16 vCPUs (Intel Xeon).", "Together these used 82 vCPU-minutes."]}}